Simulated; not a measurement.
{"formula": "K2MnSi4O10", "space_group": "P-1", "property": "refractive index and optical absorption", "method": {"name": "r²SCAN+U by independent particles, moved to HSE06's gap, without excitons, local fields, phonons or spin–orbit coupling", "program": "dft", "known_error": "We have no test on magnets, and in our tests on 54 other crystals with direct gaps over 1.2 eV, it missed the refractive index measured below the gap by 3% on average."}, "notes": ["In a magnet one shift for all transitions is crude, and those within an ion's own shell, which colour many such crystals, are missing.", "The onsets share the error of HSE06's gap. We have no test on such salts of divalent manganese, and in our tests on ten ionic halides without moments, to which it gave 4 to 6 eV, HSE06 was 1.1 to 2.6 eV narrower than the measured band gap.", "The remaining notes are on the crystal's structure and ground state.", "In our tests on oxides of divalent Mn or Ni, the gap in r²SCAN with a U was mostly too narrow, by up to 1.8 eV.", "r²SCAN+U can choose the wrong magnetic order, or give one to a crystal that really has none."], "caution": "The crystal's structure or ground state is in some doubt; see the notes after the results.", "values": {"refractive_index_at_long_wavelengths": 1.55, "electronic_permittivity": 2.4, "refractive_index_at_589_nm": 1.56, "birefringence_at_long_wavelengths": 0.009, "birefringence_at_589_nm": 0.009, "abbe_number": 67, "onset_of_direct_absorption_at_1_per_μm_eV": 5.63, "onset_above_band_gap_eV": 1.48, "onset_of_direct_absorption_at_10_per_μm_eV": 8.02, "direct_absorption_at_589_nm_per_μm": 0, "efficiency_of_an_ideal_solar_cell_0.5_μm_thick_by_direct_absorption_percent": 0.0}, "structure": {"cell": {"a": 7.121, "b": 8.225, "c": 10.097, "alpha": 104.54, "beta": 101.35, "gamma": 113.29}, "sites": [["K", "2i", 0.1726, 0.3109, 0.499], ["K", "2i", 0.2306, 0.7331, 0.917], ["Mn", "2i", 0.2486, 0.1981, 0.0909], ["Si", "2i", 0.1132, 0.8775, 0.2393], ["Si", "2i", 0.2755, 0.6019, 0.2941], ["Si", "2i", 0.311, 0.1277, 0.7591], ["Si", "2i", 0.424, 0.8108, 0.6316], ["O", "2i", 0.0781, 0.1247, 0.6919], ["O", "2i", 0.0834, 0.9199, 0.0936], ["O", "2i", 0.1144, 0.6728, 0.2133], ["O", "2i", 0.1742, 0.3788, 0.2247], ["O", "2i", 0.2775, 0.9185, 0.6642], ["O", "2i", 0.2903, 0.659, 0.4647], ["O", "2i", 0.3409, 0.0384, 0.3685], ["O", "2i", 0.3788, 0.169, 0.9269], ["O", "2i", 0.4502, 0.7051, 0.739], ["O", "2i", 0.4816, 0.2844, 0.7115]], "relaxed_in": "r²SCAN+U (U = 1.7 eV on Mn)", "starting_structure": "a guess, made by putting other elements into another crystal's structure, and relaxing or resizing it with learned potentials"}, "ground_state": {"method": "r²SCAN+U", "program": "dft", "energy_above_hull_meV_per_atom": 0, "magnetic_order": "ferromagnetic", "kind_of_order_is_decided_in_this_method": false}, "notes_on_the_results": {"notes": ["Every transition is moved up by 1.02 eV, which makes the least direct gap 4.16 eV, as in HSE06. That is also its band gap.", "The transition across r²SCAN+U's least direct gap, at Γ, is forbidden or nearly so: its Kane energy 2|p|²/m is under 0.01 eV. No transition at that point up to 3.0 eV higher has a mean Kane energy of 1 eV.", "Direct absorption that is under 1 per μm, but can still matter in a thick piece, begins at the least direct gap of 4.16 eV.", "Some polarisation reaches 1 per μm at 5.30 eV, and at 6.37 eV all of them do, a spread of 1.07 eV. The first polarisation lies at 14° from a and the last at 30° from b, 80° apart.", "Up to 11 eV, the mean ε₂, smoothed by 0.1 eV, has a peak of 1.4 at 8.8 eV.", "The remaining notes are on the crystal's structure and ground state.", "The magnetic order is undecided, since the lowest states are too close to rank with confidence.", "The gap depends on the order: in r²SCAN+U and on the same k-points, another state, with opposed spins and no net moment, has a gap that is 0.16 eV wider."]}, "run_times": {"this_property": ["HSE06 single point with band energies (34 atoms, 18 k-points, bands at 6 k-points, spin-polarised): 71 s on 16 vCPUs (Intel Xeon).", "r²SCAN+U single point with independent-particle optics (34 atoms, 96 k-points, 229 bands, k·p interpolation between the k-points, spin-polarised): 3.5 min on 16 vCPUs (Intel Xeon).", "r²SCAN+U single point with independent-particle optics (34 atoms, 96 k-points, 1 k-point for the optics, 64 empty bands, spin-polarised): 2.3 min on 16 vCPUs (Intel Xeon).", "Together these used 1.8 vCPU-hours."]}}